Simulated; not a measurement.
{"material": "CuZn(110) on La₂SiO₅(100) (X1 oxyorthosilicate structure)", "family": "metal films on oxides and halides", "design": {"metal": "CuZn(110)", "substrate": "La2SiO5(100)"}, "interface": "CuZn(110) on La₂SiO₅(100) (X1 oxyorthosilicate structure)", "metal_structure": "caesium chloride", "model": "A clean film on a clean face, at 0 K. It is strained to a common cell with at least six of its atoms to a layer, and never to a smaller one or a multiple of that, even where the two lattices match, so it usually meets the face at many different sites. The work of adhesion is the work to part them, or twice the metal's surface energy if that is less. The contact angle follows from it by the Young–Dupré equation.", "method": "r²SCAN+rVV10 with PAW at 450 eV, in the DFT code. The learned potential PET-MAD searched for the face's reconstruction and the film's placing, and DFT relaxed the lowest that it found, with the ceramic's lower half held and the film's outer layers rigid. There is no dipole correction. Each material's crystal and surface energy, and an insulator's band edges, were calculated once beforehand, and aren't among this design's timed runs.", "check_against_measurements": {"summary": "The work of adhesion was compared with published wetting, mostly read at second hand (Harding 1970, Ogino 1973, Li 1992, Gladkikh 2015, and others). Nearly all is of liquid drops, whose works were divided by 0.78, the median ratio of the liquids' measured tensions to the calculated surface energies. On 46 pairs, changes were 0.73 J/m² off, against 0.84 for predicting none, but changes of substrate alone were no better than predicting none, and Fe, Co and Ni on silica came out about 1 J/m² too low. So the least change is supported only for a change of metal. A single contact angle, fitted to all pairs, does better, at 0.60. Pairs that reacted in the laboratory were left out, though some are allowed here, such as Ti on MgO. The angle was not scored, and the height and the barrier are unchecked. Three pairs that were found later, on Y₂O₃ and BaTiO₃, were missed by 0.4 to 0.6 J/m², and leave those figures nearly as they are. Only 16 of the listed crystals were compared, so the rest are unchecked, as are films of Sb, Bi and compounds.", "properties": {"work of adhesion": {"bar": "missed, with an error in a change of 0.73 J/m² where at most 0.45 was allowed, and 73% of signs right where 80% were needed", "least_change_taken_as_resolved": "0.8 J/m²"}}, "failed": {"a work of adhesion's change between two substrates": "an error in a change of 0.68 J/m², against a bar of 0.45 and 0.60 for predicting no change"}}, "warnings": ["The film is perfectly ordered, and none of its elements is let gather at a face. Its contact angle is only formal."], "work_of_adhesion_J_per_m2": 0.81, "work_to_part_J_per_m2": 0.81, "work_to_part_before_sides_relax_J_per_m2": 1.34, "work_to_part_by_PET_MAD_J_per_m2": 0.55, "given_back_as_sides_relax_J_per_m2": {"film": 0.25, "ceramic": 0.27}, "contact_angle_degrees": 120, "metal_surface_energy_J_per_m2": 1.61, "ceramic_surface_energy_mean_of_both_faces_J_per_m2": 1.08, "first_layer_above_highest_ceramic_atom_angstrom": 2.49, "first_layer_to_nearest_ceramic_atom": {"Cu–O": {"least_angstrom": 2.01, "mean_angstrom": 3.19, "film_atoms": 9, "film_atoms_near_the_least": 2, "near_means_within_angstrom": 0.35}, "Cu–La": {"least_angstrom": 3.13, "mean_angstrom": 3.59, "film_atoms": 9, "film_atoms_near_the_least": 2, "near_means_within_angstrom": 0.35}, "Cu–Si": {"least_angstrom": 3.16, "mean_angstrom": 4.06, "film_atoms": 9, "film_atoms_near_the_least": 2, "near_means_within_angstrom": 0.35}, "Zn–O": {"least_angstrom": 2.02, "mean_angstrom": 3.13, "film_atoms": 9, "film_atoms_near_the_least": 2, "near_means_within_angstrom": 0.35}, "Zn–La": {"least_angstrom": 3.16, "mean_angstrom": 3.55, "film_atoms": 9, "film_atoms_near_the_least": 2, "near_means_within_angstrom": 0.35}, "Zn–Si": {"least_angstrom": 3.14, "mean_angstrom": 4.01, "film_atoms": 9, "film_atoms_near_the_least": 2, "near_means_within_angstrom": 0.35}}, "in_the_top_angstrom_of_a_cell_of_the_bare_face": "6 O, 2 La and 2 Si", "area_angstrom2": 104.9, "film_principal_strains": [-0.0116, -0.0123], "angle_as_laid_between_film_shortest_in_plane_bond_and_face_shortest_repeat_degrees": 19.5, "k_mesh": [4, 2, 1], "electron_barrier_with_HSE06_edges_eV": 2.96, "ceramic_HSE06_gap_on_its_mesh_eV": 6.28, "barrier_range_over_the_middle_atoms_eV": 0.57, "barrier_definition": "The bulk's HSE06 conduction edge, lined up on the electrostatic potential at the slab's middle atoms, less the slab's r²SCAN+rVV10 Fermi level. The range is the span of those atoms' line-ups. That span is between single sites of a thin, relaxed slab, and isn't the mean's error. In 173 test designs the innermost atoms alone moved the mean by at most about 0.25 eV.", "bulk_HSE06_and_r2SCAN_edges_seconds_on_16_CPUs": 377, "crystals": ["La₂SiO₅ is indexed in P21/c, with a = 9.288 Å, b = 7.463 Å, c = 7.031 Å, β = 108.5°, as DFT relaxed it. It started from the Materials Project's entry mp-5152, which PET-MAD relaxed first.", "CuZn is indexed in Pm-3m, with a = 2.906 Å, as DFT relaxed it. It started from the Crystallography Open Database's entry 9008814, which PET-MAD relaxed first."], "structure_relaxed_by_PET_MAD": {"cell_angstrom": [[0.0, 7.031, 0.0], [-14.926, 0.0, 0.0], [0.0, 0.0, 26.839]], "elements": ["O", "O", "O", "O", "La", "La", "La", "La", "O", "O", "O", "O", "Si", "Si", "Si", "Si", "O", "O", "O", "O", "O", "O", "O", "O", "O", "O", "O", "O", "La", "La", "La", "La", "La", "La", "La", "La", "O", "O", "O", "O", "O", "O", "O", "O", "O", "O", "O", "O", "Si", "Si", "Si", "Si", "O", "O", "O", "O", "La", "La", "La", "La", "O", "O", "O", "O", "Zn", "Zn", "Zn", "Zn", "Zn", "Zn", "Zn", "Zn", "Zn", "Cu", "Cu", "Cu", "Cu", "Cu", "Cu", "Cu", "Cu", "Cu", "Zn", "Zn", "Zn", "Zn", "Zn", "Zn", "Zn", "Zn", "Zn", "Cu", "Cu", "Cu", "Cu", "Cu", "Cu", "Cu", "Cu", "Cu", "Zn", "Zn", "Zn", "Zn", "Zn", "Zn", "Zn", "Zn", "Zn", "Cu", "Cu", "Cu", "Cu", "Cu", "Cu", "Cu", "Cu", "Cu", "Zn", "Zn", "Zn", "Zn", "Zn", "Zn", "Zn", "Zn", "Zn", "Cu", "Cu", "Cu", "Cu", "Cu", "Cu", "Cu", "Cu", "Cu"], "positions_angstrom": [[-2.059, 3.376, 5.5], [-9.522, 3.376, 5.5], [-1.668, 6.892, 5.501], [-9.131, 6.892, 5.501], [-4.406, 3.272, 5.561], [-11.868, 3.272, 5.561], [-6.784, 6.788, 5.561], [-14.246, 6.788, 5.561], [-4.18, 5.598, 5.518], [-11.643, 5.598, 5.518], [-7.01, 2.082, 5.517], [-14.473, 2.082, 5.517], [-0.591, 3.194, 6.141], [-8.054, 3.194, 6.141], [-3.137, 6.709, 6.142], [-10.6, 6.709, 6.142], [-4.153, 1.001, 6.192], [-11.616, 1.001, 6.192], [-7.038, 4.517, 6.192], [-14.501, 4.517, 6.192], [-0.87, 2.943, 7.774], [-8.333, 2.943, 7.774], [-2.858, 6.459, 7.774], [-10.321, 6.459, 7.774], [-6.56, 6.822, 7.823], [-14.023, 6.822, 7.823], [-4.633, 3.306, 7.822], [-12.096, 3.306, 7.822], [-4.654, 0.99, 8.697], [-12.117, 0.99, 8.697], [-6.54, 4.506, 8.697], [-14.003, 4.506, 8.697], [-0.947, 0.764, 8.998], [-8.419, 0.758, 8.988], [-2.776, 4.277, 8.993], [-10.233, 4.272, 8.98], [-2.828, 1.971, 9.814], [-10.294, 1.976, 9.809], [-0.904, 5.495, 9.818], [-8.361, 5.49, 9.813], [-4.737, 5.729, 9.951], [-12.201, 5.731, 9.925], [-6.469, 2.231, 9.934], [-13.93, 2.232, 9.954], [-0.465, 0.786, 11.506], [-7.929, 0.78, 11.476], [-3.212, 4.322, 11.49], [-10.678, 4.323, 11.467], [-4.292, 5.583, 11.546], [-11.74, 5.594, 11.512], [-6.932, 2.103, 11.524], [-14.383, 2.108, 11.55], [-0.548, 3.268, 11.923], [-8.01, 3.267, 11.908], [-3.277, 6.804, 11.939], [-10.727, 6.816, 11.888], [-0.878, 5.565, 12.168], [-8.302, 5.563, 12.156], [-2.881, 2.048, 12.164], [-10.378, 2.054, 12.154], [-5.627, 5.371, 12.44], [-13.072, 5.386, 12.412], [-5.59, 2.048, 12.431], [-13.04, 2.058, 12.456], [-4.295, 0.194, 15.073], [-5.764, 2.476, 14.385], [-9.296, 0.234, 15.122], [-7.784, 4.935, 15.246], [-10.821, 2.561, 15.244], [-14.3, 0.245, 15.089], [-12.837, 4.972, 14.367], [-15.736, 2.56, 15.038], [-2.86, 4.92, 15.048], [-1.828, 0.228, 15.189], [-3.362, 2.51, 15.23], [-6.827, 0.281, 15.173], [-5.444, 5.09, 14.461], [-8.242, 2.512, 15.113], [-11.774, 0.156, 15.168], [-10.355, 4.969, 15.113], [-13.162, 2.354, 14.472], [-15.238, 4.983, 15.249], [-2.672, 1.405, 17.276], [-4.331, 3.807, 17.113], [-7.65, 1.396, 17.239], [-5.909, 6.022, 17.075], [-9.284, 3.75, 17.147], [-12.659, 1.468, 17.072], [-10.917, 6.104, 17.236], [-14.226, 3.683, 17.088], [-15.898, 6.102, 17.283], [-3.435, 6.109, 17.246], [-5.188, 1.454, 17.092], [-8.433, 6.109, 17.304], [-6.782, 3.683, 17.161], [-10.136, 1.393, 17.3], [-13.382, 6.034, 17.094], [-11.778, 3.806, 17.193], [-15.13, 1.392, 17.256], [-1.818, 3.749, 17.146], [-4.294, 0.244, 19.284], [-5.952, 2.588, 19.284], [-9.269, 0.244, 19.284], [-7.611, 4.932, 19.284], [-10.928, 2.588, 19.284], [-14.244, 0.244, 19.284], [-12.586, 4.932, 19.284], [-15.903, 2.588, 19.284], [-2.636, 4.932, 19.284], [-1.806, 0.244, 19.284], [-3.465, 2.588, 19.284], [-6.782, 0.244, 19.284], [-5.123, 4.931, 19.284], [-8.44, 2.588, 19.284], [-11.757, 0.244, 19.284], [-10.098, 4.931, 19.284], [-13.415, 2.588, 19.284], [-15.074, 4.931, 19.284], [-2.636, 1.416, 21.339], [-4.294, 3.76, 21.339], [-7.611, 1.416, 21.339], [-5.952, 6.103, 21.339], [-9.269, 3.76, 21.339], [-12.586, 1.416, 21.339], [-10.928, 6.103, 21.339], [-14.244, 3.76, 21.339], [-15.903, 6.103, 21.339], [-3.465, 6.103, 21.339], [-5.123, 1.416, 21.339], [-8.44, 6.103, 21.339], [-6.782, 3.76, 21.339], [-10.098, 1.416, 21.339], [-13.415, 6.103, 21.339], [-11.757, 3.76, 21.339], [-15.074, 1.416, 21.339], [-1.806, 3.76, 21.339]]}, "structure_relaxed_by_DFT": {"cell_angstrom": [[0.0, 7.031, 0.0], [-14.926, 0.0, 0.0], [0.0, 0.0, 26.839]], "elements": ["O", "O", "O", "O", "La", "La", "La", "La", "O", "O", "O", "O", "Si", "Si", "Si", "Si", "O", "O", "O", "O", "O", "O", "O", "O", "O", "O", "O", "O", "La", "La", "La", "La", "La", "La", "La", "La", "O", "O", "O", "O", "O", "O", "O", "O", "O", "O", "O", "O", "Si", "Si", "Si", "Si", "O", "O", "O", "O", "La", "La", "La", "La", "O", "O", "O", "O", "Zn", "Zn", "Zn", "Zn", "Zn", "Zn", "Zn", "Zn", "Zn", "Cu", "Cu", "Cu", "Cu", "Cu", "Cu", "Cu", "Cu", "Cu", "Zn", "Zn", "Zn", "Zn", "Zn", "Zn", "Zn", "Zn", "Zn", "Cu", "Cu", "Cu", "Cu", "Cu", "Cu", "Cu", "Cu", "Cu", "Zn", "Zn", "Zn", "Zn", "Zn", "Zn", "Zn", "Zn", "Zn", "Cu", "Cu", "Cu", "Cu", "Cu", "Cu", "Cu", "Cu", "Cu", "Zn", "Zn", "Zn", "Zn", "Zn", "Zn", "Zn", "Zn", "Zn", "Cu", "Cu", "Cu", "Cu", "Cu", "Cu", "Cu", "Cu", "Cu"], "positions_angstrom": [[-2.059, 3.376, 5.5], [-9.522, 3.376, 5.5], [-1.668, 6.892, 5.501], [-9.131, 6.892, 5.501], [-4.406, 3.272, 5.561], [-11.868, 3.272, 5.561], [-6.784, 6.788, 5.561], [-14.246, 6.788, 5.561], [-4.18, 5.598, 5.518], [-11.643, 5.598, 5.518], [-7.01, 2.082, 5.517], [-14.473, 2.082, 5.517], [-0.591, 3.194, 6.141], [-8.054, 3.194, 6.141], [-3.137, 6.709, 6.142], [-10.6, 6.709, 6.142], [-4.153, 1.001, 6.192], [-11.616, 1.001, 6.192], [-7.038, 4.517, 6.192], [-14.501, 4.517, 6.192], [-0.87, 2.943, 7.774], [-8.333, 2.943, 7.774], [-2.858, 6.459, 7.774], [-10.321, 6.459, 7.774], [-6.56, 6.822, 7.823], [-14.023, 6.822, 7.823], [-4.633, 3.306, 7.822], [-12.096, 3.306, 7.822], [-4.654, 0.99, 8.697], [-12.117, 0.99, 8.697], [-6.54, 4.506, 8.697], [-14.003, 4.506, 8.697], [-0.943, 0.761, 8.979], [-8.412, 0.756, 8.964], [-2.779, 4.274, 8.966], [-10.237, 4.272, 8.955], [-2.828, 1.981, 9.808], [-10.292, 1.986, 9.796], [-0.905, 5.503, 9.807], [-8.363, 5.503, 9.798], [-4.765, 5.737, 9.96], [-12.224, 5.734, 9.935], [-6.439, 2.234, 9.939], [-13.904, 2.237, 9.965], [-0.442, 0.782, 11.51], [-7.908, 0.784, 11.479], [-3.219, 4.335, 11.486], [-10.676, 4.334, 11.467], [-4.301, 5.592, 11.547], [-11.748, 5.597, 11.517], [-6.916, 2.11, 11.521], [-14.372, 2.11, 11.554], [-0.541, 3.268, 11.922], [-8.0, 3.275, 11.885], [-3.296, 6.819, 11.942], [-10.744, 6.827, 11.889], [-0.878, 5.566, 12.142], [-8.31, 5.565, 12.128], [-2.889, 2.066, 12.147], [-10.354, 2.066, 12.127], [-5.618, 5.381, 12.474], [-13.062, 5.381, 12.449], [-5.594, 2.08, 12.466], [-13.046, 2.076, 12.491], [-4.284, 0.208, 15.06], [-5.791, 2.506, 14.43], [-9.292, 0.222, 15.107], [-7.786, 4.957, 15.21], [-10.823, 2.537, 15.218], [-14.303, 0.242, 15.076], [-12.827, 4.978, 14.415], [-15.764, 2.568, 15.02], [-2.838, 4.917, 15.043], [-1.826, 0.234, 15.189], [-3.342, 2.509, 15.208], [-6.834, 0.303, 15.167], [-5.418, 5.1, 14.465], [-8.298, 2.537, 15.112], [-11.754, 0.138, 15.167], [-10.314, 4.931, 15.117], [-13.176, 2.363, 14.473], [-15.268, 4.996, 15.214], [-2.682, 1.406, 17.237], [-4.332, 3.811, 17.044], [-7.662, 1.394, 17.204], [-5.897, 6.019, 17.019], [-9.278, 3.746, 17.14], [-12.668, 1.467, 17.019], [-10.899, 6.098, 17.2], [-14.219, 3.676, 16.993], [-15.882, 6.1, 17.246], [-3.426, 6.107, 17.198], [-5.199, 1.466, 17.032], [-8.413, 6.103, 17.266], [-6.771, 3.668, 17.067], [-10.151, 1.394, 17.257], [-13.366, 6.021, 17.036], [-11.781, 3.811, 17.13], [-15.136, 1.397, 17.205], [-1.812, 3.748, 17.14], [-4.299, 0.236, 19.217], [-5.957, 2.58, 19.217], [-9.274, 0.236, 19.217], [-7.616, 4.924, 19.217], [-10.933, 2.58, 19.217], [-14.25, 0.236, 19.217], [-12.591, 4.924, 19.217], [-15.908, 2.58, 19.217], [-2.64, 4.924, 19.217], [-1.811, 0.236, 19.217], [-3.47, 2.58, 19.217], [-6.787, 0.236, 19.217], [-5.128, 4.924, 19.217], [-8.445, 2.58, 19.217], [-11.762, 0.236, 19.217], [-10.103, 4.924, 19.217], [-13.42, 2.58, 19.217], [-15.079, 4.924, 19.217], [-2.64, 1.408, 21.272], [-4.299, 3.752, 21.272], [-7.616, 1.408, 21.272], [-5.957, 6.096, 21.272], [-9.274, 3.752, 21.272], [-12.591, 1.408, 21.272], [-10.933, 6.096, 21.272], [-14.25, 3.752, 21.272], [-15.908, 6.096, 21.272], [-3.47, 6.096, 21.272], [-5.128, 1.408, 21.272], [-8.445, 6.096, 21.272], [-6.786, 3.752, 21.272], [-10.103, 1.408, 21.272], [-13.42, 6.096, 21.272], [-11.762, 3.752, 21.272], [-15.079, 1.408, 21.272], [-1.811, 3.752, 21.272]]}, "notes_on_the_results": {"warnings": ["The ceramic's top, from which the height is taken, is at its highest O, and 0.30 Å above the bare face's. Of the atoms in its outer 1 Å, 4 of 12 O have risen by 0.26 to 0.30 Å and 4 of 12 O have sunk by 0.19 to 0.24 Å. The rest have kept their heights within 0.1 Å."]}, "run_times": ["search of a film's placings with PET-MAD (136 atoms): 97 s on 16 vCPUs (Intel Xeon).", "r²SCAN+rVV10 relaxation of a slab, 5 runs (64 to 136 atoms): 63 to 1,423 s each on 16 vCPUs (AMD EPYC, Intel Xeon).", "r²SCAN+rVV10 levels of a slab (136 atoms): 292 s on 16 vCPUs (Intel Xeon)."]}